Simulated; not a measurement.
{"formula": "Ru3Rh3Pt", "space_group": "P6_3/m", "property": "plasma frequency and Fermi velocity", "method": {"name": "r²SCAN", "program": "The DFT code and BoltzTraP2 26.3.1", "known_error": "In our tests on 28 metals, its plasma frequencies missed the measured ones by 13% in the median and were mostly too high, most of all in the magnets Fe and FeSn, at 1.7 and 2.6 times the measured."}, "notes": ["BoltzTraP2 interpolated the bands from 6758 irreducible k-points. The sums over the Fermi surface are at 300 K, without spin–orbit coupling. The plasma frequency is Drude's, unscreened. All electrons are taken to have one mean free path λ, which isn't calculated. Correlations that make electrons heavier are left out."], "structure": {"cell": {"a": 7.183, "c": 4.341}, "sites": [["Ru", "6h", 0.4818, 0.0976, 0.25], ["Rh", "6h", 0.0417, 0.8058, 0.25], ["Pt", "2c", "1/3", "2/3", 0.25]], "relaxed_in": "r²SCAN", "starting_structure": "a calculated one from the Alexandria database"}, "values": {"plasma_frequency_eV": 4.28, "rms_fermi_velocity_1e5_m_per_s": 2.8, "resistivity_times_mean_free_path_1e-16_ohm_m2": 8.34, "lowest_plasma_frequency_eV": 3.21, "highest_plasma_frequency_eV": 5.85, "resistivity_times_mean_free_path_along_best_axis_1e-16_ohm_m2": 4.53, "resistivity_times_mean_free_path_along_worst_axis_1e-16_ohm_m2": 14.4}, "ground_state": {"method": "r²SCAN", "program": "dft", "energy_above_hull_meV_per_atom": 55, "magnetic_order": "none"}, "notes_on_the_results": {"notes": ["The plasma frequency is 3.21 eV in the ab plane and 5.85 along c, with a root mean square of 4.28. On their own k-mesh, these sums have 1.23 states per eV and atom at the Fermi level.", "The resistivity times λ is 14.4 × 10⁻¹⁶ Ω m² in the ab plane and 4.53 along c, with a harmonic mean of 8.34."]}, "run_times": {"this_property": ["r²SCAN single point with band energies, 24 runs (14 atoms, 324 k-points): from 17 s (bands at 120 k-points) to 92 s (bands at 676 k-points) on 16 vCPUs (Intel Xeon), summing to 16 min.", "BoltzTraP2, band interpolation and Boltzmann transport, 5 runs (14 atoms): from 5 s (14 bands, 319 irreducible k-points) to 56 s (16 bands, 2,508 irreducible k-points) on 4 vCPUs (AMD EPYC), summing to 86 s.", "BoltzTraP2, band interpolation and Boltzmann transport (14 atoms, 16 bands, 6,758 irreducible k-points): 3.1 min on 32 vCPUs (AMD EPYC).", "Together these used 6.1 vCPU-hours."]}}